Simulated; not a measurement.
{"formula": "Bi2MnTiO6", "space_group": "Pm", "property": "band gap and magnetic moments under pressure", "method": {"name": "r²SCAN+U (U = 1.7 eV on Mn and 1.4 eV on Ti), from cells of slightly less and more volume with the shape and atoms relaxed, at 0 K", "program": "dft", "known_error": "In our tests of r²SCAN on nine mostly stiff crystals without moments, the gap's dE/d ln V was on average 1.0 eV from the measured one and its dE/dP 7 meV per GPa, though a soft crystal's error per GPa can be many times that, and those tests say nothing of a magnet's slopes."}, "notes": ["The slopes leave out spin–orbit coupling, which can change them.", "The remaining notes are on the crystal's structure and ground state.", "In our tests on oxides, the gap in r²SCAN with a U missed measured ones by 0.5 eV on average, and was about as often too wide as too narrow.", "With spin–orbit coupling a gap in r²SCAN+U is usually too narrow, so it needn't be nearer the real one than the gap without.", "r²SCAN+U can choose the wrong magnetic order, or give one to a crystal that really has none."], "caution": "Some of these results are doubtful; see the notes after them.", "values": {"gap_slope_with_pressure_meV_per_GPa": -131, "gap_slope_with_log_volume_eV": 6.84, "least_direct_gap_slope_with_log_volume_eV": 7.22, "log_moment_slope_with_log_volume": 0.05, "hydrostatic_bulk_modulus_GPa": 52.2}, "structure": {"cell": {"a": 4.911, "b": 5.429, "c": 5.43, "beta": 92.76}, "sites": [["Bi", "1a", 0, 0, 0], ["Bi", "1b", 0.0248, 0.5, 0.5374], ["Mn", "1a", 0.4445, 0, 0.5689], ["Ti", "1b", 0.4206, 0.5, 0.0874], ["O", "1a", 0.8473, 0, 0.6255], ["O", "1b", 0.7814, 0.5, 0.1084], ["O", "2c", 0.2894, 0.2669, 0.3243], ["O", "2c", 0.2864, 0.2593, 0.8407]], "relaxed_in": "r²SCAN+U (U = 1.7 eV on Mn and 1.4 eV on Ti)", "starting_structure": "a calculated one from the Alexandria database"}, "ground_state": {"method": "r²SCAN+U", "program": "dft", "energy_above_hull_meV_per_atom": 37, "band_gap_eV": 1.72, "band_gap_with_spin_orbit_eV": 1.5, "magnetic_order": "antiferromagnetic"}, "notes_on_the_results": {"notes": ["With 2% less and more volume (steps of 0.02 in ln V), and the shape and atoms relaxed, in the same magnetic order, the pressure changes by +1.09 and −0.99 GPa, which is a bulk modulus of 52.2 GPa. Each 1% of volume changes a by 0.52%, b by 0.25% and c by 0.27%, and the angles too.", "The r²SCAN+U gap changes by −130 meV when squeezed and by +143 meV when stretched, so dE/d ln V is 6.84 eV and dE/dP is −130.9 meV per GPa.", "The least direct gap changes by −138 meV when squeezed and by +151 meV when stretched, so its dE/d ln V is 7.22 eV and its dE/dP is −138.2 meV per GPa.", "The integral of the spin density's size, which is 0.49 μB per atom, changes by −0.10% when squeezed and by +0.10% when stretched, so d ln m/d ln V is 0.05.", "A small strain leads to a lower energy, so the structure may be unstable, and these results are for it with its symmetry kept."]}, "run_times": {"this_property": ["r²SCAN+U relaxation in a fixed cell, 9 runs (20 atoms, 150 k-points, spin-polarised): from 64 s (6 steps) to 4.6 min (7 steps) on 16 vCPUs, summing to 22 min.", "r²SCAN+U single point with band energies, 3 runs (20 atoms, 150 k-points, bands at 26 k-points, spin-polarised): 16 to 49 s each on 16 vCPUs, summing to 1.8 min.", "Together these used 6.5 vCPU-hours."]}}